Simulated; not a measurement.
{"formula": "Ba3SrMg2Si4O14", "space_group": "Cm", "property": "Bader charges", "method": {"name": "r²SCAN, with Bader's analysis of the density", "program": "our DFT code", "known_error": "In our tests on over 100 crystals, our DFT code's and VASP's mean charges of an element differed by 0.01 e in the median, and by about 0.3 e at most, in perchlorates, where our DFT code's match a calculation with all the electrons."}, "notes": ["Sites are numbered by element in the order of the structure's list, and are given only where an element's atoms differ by 0.05 e or more.", "A Bader charge is not an oxidation state: in a salt it's usually smaller, and in an alloy it also counts how the atoms share the space.", "Our own script averages the atoms' charges, and gives any maximum of the density on a bond between two like atoms of a non-metal or metalloid to those atoms.", "The remaining notes are on the crystal's structure and ground state.", "The gap in r²SCAN is typically 20 to 30% too narrow, by our tests."], "structure": {"cell": {"a": 11.496, "b": 11.617, "c": 5.345, "beta": 90.53}, "sites": [["Ba", "2a", 0, 0, 0], ["Ba", "4b", 0.1613, 0.3345, 0.9776], ["Sr", "2a", 0.3289, 0, 0.9949], ["Mg", "4b", 0.413, 0.2492, 0.4835], ["Si", "2a", 0.5185, 0, 0.4359], ["Si", "2a", 0.7974, 0, 0.4444], ["Si", "4b", 0.1694, 0.1354, 0.5338], ["O", "2a", 0.1695, 0, 0.6394], ["O", "2a", 0.5114, 0, 0.7358], ["O", "2a", 0.6583, 0, 0.3515], ["O", "2a", 0.8015, 0, 0.7447], ["O", "4b", 0.0522, 0.191, 0.6547], ["O", "4b", 0.173, 0.1354, 0.2332], ["O", "4b", 0.2819, 0.191, 0.6767], ["O", "4b", 0.3521, 0.3863, 0.3103], ["O", "4b", 0.4649, 0.1132, 0.2949]], "relaxed_in": "r²SCAN", "starting_structure": "a calculated one from the Materials Project"}, "values": {"mean_charges_e": {"Ba": 1.64, "Sr": 1.67, "Mg": 1.76, "Si": 3.3, "O": -1.66}, "charges_of_unlike_sites_e": {"O1": -1.71, "O2": -1.64, "O3": -1.71, "O4": -1.63, "O5": -1.67, "O6": -1.63, "O7": -1.67, "O8": -1.67, "O9": -1.67}, "mean_basin_volumes_Å3": {"Ba": 24.3, "Sr": 17.3, "Mg": 5.2, "Si": 2.9, "O": 17.4}}, "ground_state": {"method": "r²SCAN", "program": "our DFT code", "energy_above_hull_meV_per_atom": 1, "magnetic_order": "none"}, "run_times": {"this_property": ["Our DFT code, r²SCAN single point with Bader charges (24 atoms, 135 k-points): 22 s on 16 vCPUs (AMD EPYC)."]}}